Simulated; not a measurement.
{"material": "amorphous SiO₂/largely crystalline HfO₂ with an oxide layer of 75% In and 25% Ca", "family": "dipole layers between amorphous silica and largely crystalline hafnia", "design": {"dopant": "Ca", "codopant": "In", "share": 75}, "added_cations_1e14_per_cm2": {"Ca": 1.81, "In": 5.44}, "method": "Learned potentials made this structure. NEP89 quenched the two films, and PET-MAD relaxed them, and then, with every mass set to 25 u, melted the middle of the stack at 5000 K, held it at 3200 K for 4.5 ps, cooled it to 1400 K in 9 ps and then to 100 K, and relaxed it. r²SCAN at 500 eV (PAW, Γ point, dipole correction) then relaxed it for up to 12 steps, towards 0.12 eV/Å. Atoms tagged 0 stayed where the potentials put them, and those tagged 2 moved as one body. The undoped stacks' and crystalline oxides' values were calculated beforehand in the DFT code, with the same PAW files. A threshold shift is the vacuum step of a blank, which is the same stack with a layer of HfO₂, less this stack's.", "check_against_measurements": "This method missed its check: for six elements, differences between mean shifts were 0.32 V off, where 0.25 was allowed and predicting no change gives 0.44. That supports a large change's direction, and not its size. The other quantities are unchecked. No measured shift was compared for Ca. No measured shift was compared for In.", "limits": "There is no silicon channel, gate metal or fixed charge, and the layer was put at the interface by hand. The potentials have no explicit long-range electrostatics. PET-MAD's energies favour large dipoles more than r²SCAN's do, so it probably exaggerates differences between layers. The slab's free faces can set its gap. The melt's height is fixed by an assumed volume for each oxide, which the added thickness mostly repeats.", "note": "This is one small glass. Its step scatters from glass to glass by 0.6 to 1.2 V, depending on the layer, so only the mean of many is a prediction. A state's shares are as the DFT code divides it among the atoms, and another division would give other shares.", "zero_of_the_shifts": "The blank only adds HfO₂ to HfO₂, which should shift nothing, yet its vacuum step lies 0.26 ± 0.05 V from that of the stack with no layer, for an unknown cause. So the zero of these shifts is unsure by about that much, and those from the blank were mostly more negative than the measured ones.", "threshold_shift_of_all_cells_V": {"mean": -0.485, "standard_error": 0.079, "cells": 127, "mean_from_the_stack_with_no_layer": -0.219}, "r2SCAN": {"vacuum_step_hafnia_less_silica_eV": -0.83, "slab_gap_eV": 3.192, "highest_filled_state_shares": {"O": 0.95, "Si": 0.0, "Hf": 0.01, "In": 0.02, "Ca": 0.02}, "lowest_empty_state_shares": {"O": 0.57, "Si": 0.05, "Hf": 0.04, "In": 0.33, "Ca": 0.01}, "threshold_shift_V": -0.535, "largest_force_left_eV_per_angstrom": 0.076, "dopants": {"Ca": {"effective_coordination_number": 4.23, "oxygen_bond_angstrom": 2.295, "share_of_its_oxygens_on_Si": 0.75, "share_of_its_oxygens_on_Hf": 0.12}, "In": {"effective_coordination_number": 4.66, "oxygen_bond_angstrom": 2.107, "share_of_its_oxygens_on_Si": 0.61, "share_of_its_oxygens_on_Hf": 0.43}}, "Si_O_Si_bridges": 39, "oxygens_on_one_Si": 18, "O_O_bonds": 0}, "structure_from_the_learned_potentials": {"cell_angstrom": [10.5, 10.5, 29.0], "elements": "O O O O O Si Si O Si Si Si Si O O O O O O Si O O O Si O Si Si O Si Si O O O O O O Si O O O O Si O O O O Si Si Si O O O Si Si Si O O O O O O O Si O O O Si O O Si Si O O Hf O O O Hf Hf O O O O Hf O O Hf O O Hf O Hf O O O Hf O O O O O Hf Hf O O O O O O O Hf O O O O O O O Hf Hf Hf Hf O O O O O Hf O O Hf Hf O O Hf Hf O O Hf Hf O Hf Hf O O In O In Ca O In O O Ca O O O In In O In O O O", "tags": "0001110111010010110000111011001110100011000101001010110000100111100011111221121121211121112222111222211222222112111211222111222222121121121112211111111111111111111", "positions_angstrom": [[0.65, 7.372, 8.685], [7.923, 1.244, 8.913], [8.606, 9.774, 5.9], [2.436, 0.907, 13.912], [2.885, 10.059, 10.952], [8.17, 6.44, 9.951], [7.054, 9.508, 6.343], [7.187, 6.126, 11.168], [8.045, 2.824, 9.26], [2.91, 4.478, 10.023], [3.577, 5.791, 7.275], [10.337, 6.506, 15.079], [9.646, 9.429, 8.208], [1.666, 3.479, 5.348], [8.946, 7.881, 10.256], [0.365, 2.667, 7.446], [9.248, 6.941, 13.93], [5.136, 2.667, 12.005], [6.63, 6.561, 7.078], [2.725, 1.775, 6.97], [2.504, 6.864, 6.676], [7.392, 6.573, 8.523], [0.974, 1.16, 13.22], [1.034, 1.223, 11.56], [5.272, 1.989, 16.332], [6.426, 0.661, 8.651], [5.509, 0.934, 9.977], [10.235, 4.236, 10.626], [10.016, 9.482, 6.64], [9.395, 3.806, 5.576], [9.375, 2.932, 10.167], [9.442, 5.434, 9.856], [4.757, 9.952, 12.753], [0.58, 0.2, 6.457], [3.984, 3.021, 16.233], [1.262, 1.297, 7.46], [8.175, 3.65, 7.889], [7.003, 2.709, 5.649], [3.872, 3.146, 9.734], [3.562, 5.213, 11.284], [0.353, 3.848, 6.3], [1.536, 0.612, 8.888], [5.041, 6.431, 7.367], [1.32, 4.111, 10.266], [3.737, 4.37, 6.53], [3.767, 7.362, 14.087], [5.783, 1.675, 5.959], [3.136, 2.977, 5.964], [6.626, 3.299, 9.953], [4.432, 2.27, 5.232], [0.122, 10.418, 13.752], [7.929, 3.869, 6.302], [5.243, 2.522, 10.405], [1.479, 0.132, 10.443], [6.676, 9.743, 7.916], [6.801, 7.912, 6.173], [5.627, 1.62, 7.593], [6.175, 0.134, 5.517], [0.659, 5.254, 14.419], [0.434, 5.36, 6.916], [0.163, 8.031, 6.223], [10.187, 8.481, 9.385], [0.398, 9.39, 10.536], [7.513, 5.849, 17.882], [3.85, 8.621, 15.139], [0.928, 6.899, 7.129], [2.892, 5.455, 8.707], [7.207, 5.324, 6.192], [3.851, 9.022, 11.758], [10.297, 4.043, 13.741], [0.588, 7.804, 15.671], [8.971, 3.849, 14.649], [1.587, 10.352, 19.564], [1.51, 0.112, 21.756], [10.254, 8.217, 23.766], [6.682, 6.557, 20.085], [6.726, 7.761, 18.101], [3.257, 1.528, 22.239], [4.934, 8.875, 18.109], [6.466, 5.265, 15.307], [6.758, 0.158, 23.71], [4.681, 8.193, 10.686], [10.255, 6.777, 22.242], [7.378, 9.001, 13.592], [5.12, 1.154, 17.77], [8.477, 5.216, 19.624], [5.005, 7.891, 21.952], [6.797, 9.249, 19.688], [3.262, 7.778, 18.508], [3.278, 9.237, 19.978], [5.006, 9.364, 23.341], [8.517, 5.363, 21.756], [3.256, 0.159, 23.712], [8.503, 7.889, 21.954], [3.174, 2.667, 18.438], [6.708, 2.746, 16.49], [4.699, 6.252, 17.907], [6.752, 8.217, 23.768], [5.006, 2.642, 21.949], [6.758, 5.407, 23.711], [5.006, 4.114, 23.339], [1.417, 5.164, 19.627], [10.458, 9.203, 19.668], [10.259, 5.408, 23.716], [3.256, 5.409, 23.714], [3.257, 8.219, 23.766], [8.517, 0.111, 21.756], [1.508, 5.361, 21.757], [10.258, 0.157, 23.714], [10.328, 2.456, 18.602], [10.144, 6.463, 19.93], [8.506, 2.64, 21.954], [3.187, 4.062, 19.883], [10.385, 1.209, 20.149], [5.261, 1.02, 15.036], [1.506, 7.89, 21.955], [9.534, 5.944, 16.393], [8.052, 4.525, 16.261], [3.255, 6.779, 22.241], [6.754, 6.778, 22.242], [1.506, 9.364, 23.341], [10.217, 3.942, 19.95], [5.091, 3.584, 18.402], [3.336, 6.544, 20.135], [5.011, 0.115, 21.756], [10.258, 2.967, 23.763], [8.507, 9.363, 23.341], [6.754, 2.968, 23.765], [1.509, 2.64, 21.952], [1.509, 4.113, 23.341], [8.655, 10.097, 19.615], [3.258, 2.968, 23.765], [6.905, 3.961, 20.022], [5.058, 5.141, 19.692], [6.755, 1.53, 22.24], [1.663, 6.484, 18.13], [6.577, 1.235, 20.113], [8.51, 4.113, 23.34], [5.04, 10.314, 19.598], [8.596, 8.571, 18.091], [6.905, 2.504, 18.632], [10.258, 1.526, 22.239], [5.007, 5.364, 21.755], [1.504, 1.265, 18.065], [5.195, 6.371, 11.384], [3.365, 1.301, 19.959], [4.548, 5.12, 16.118], [1.785, 9.671, 15.475], [6.573, 8.081, 16.11], [7.217, 7.046, 14.358], [10.01, 4.447, 12.202], [1.443, 3.725, 18.094], [9.362, 8.903, 12.7], [8.589, 1.14, 18.319], [8.654, 3.625, 18.033], [0.574, 2.634, 13.73], [5.754, 9.498, 14.721], [0.002, 7.749, 17.884], [1.837, 9.107, 17.82], [4.226, 1.39, 13.182], [5.258, 7.004, 13.436], [2.975, 7.991, 12.766], [3.267, 6.055, 14.87]]}, "structure_after_r2SCAN": {"cell_angstrom": [10.5, 10.5, 29.0], "elements": "O O O O O Si Si O Si Si Si Si O O O O O O Si O O O Si O Si Si O Si Si O O O O O O Si O O O O Si O O O O Si Si Si O O O Si Si Si O O O O O O O Si O O O Si O O Si Si O O Hf O O O Hf Hf O O O O Hf O O Hf O O Hf O Hf O O O Hf O O O O O Hf Hf O O O O O O O Hf O O O O O O O Hf Hf Hf Hf O O O O O Hf O O Hf Hf O O Hf Hf O O Hf Hf O Hf Hf O O In O In Ca O In O O Ca O O O In In O In O O O", "tags": "0001110111010010110000111011001110100011000101001010110000100111100011111221121121211121112222111222211222222112111211222111222222121121121112211111111111111111111", "positions_angstrom": [[0.65, 7.372, 8.685], [7.923, 1.244, 8.913], [8.606, 9.774, 5.9], [2.647, 0.81, 13.79], [2.934, 9.946, 10.842], [8.192, 6.431, 9.941], [7.054, 9.508, 6.343], [7.232, 6.106, 11.184], [8.046, 2.822, 9.249], [2.904, 4.432, 9.976], [3.577, 5.791, 7.275], [10.578, 6.58, 14.825], [9.646, 9.429, 8.208], [1.666, 3.479, 5.348], [8.961, 7.866, 10.239], [0.365, 2.667, 7.446], [9.488, 6.994, 13.678], [5.152, 2.725, 11.944], [6.63, 6.561, 7.078], [2.725, 1.775, 6.97], [2.504, 6.864, 6.676], [7.392, 6.573, 8.523], [1.199, 1.226, 13.164], [1.174, 1.21, 11.508], [5.61, 1.916, 16.031], [6.426, 0.661, 8.651], [5.517, 0.941, 9.976], [10.267, 4.22, 10.528], [10.016, 9.482, 6.64], [9.395, 3.806, 5.576], [9.371, 2.915, 10.155], [9.448, 5.414, 9.781], [4.88, 9.838, 12.569], [0.58, 0.2, 6.457], [4.312, 2.922, 15.887], [1.262, 1.297, 7.46], [8.175, 3.65, 7.889], [7.003, 2.709, 5.649], [3.889, 3.133, 9.653], [3.52, 5.144, 11.267], [0.353, 3.848, 6.3], [1.536, 0.612, 8.888], [5.041, 6.431, 7.367], [1.325, 4.028, 10.118], [3.737, 4.37, 6.53], [3.87, 7.32, 14.011], [5.783, 1.675, 5.959], [3.136, 2.977, 5.964], [6.626, 3.323, 9.906], [4.432, 2.27, 5.232], [0.221, 10.629, 13.778], [7.929, 3.869, 6.302], [5.251, 2.541, 10.353], [1.542, 0.09, 10.413], [6.676, 9.743, 7.916], [6.801, 7.912, 6.173], [5.627, 1.62, 7.593], [6.175, 0.134, 5.517], [0.954, 5.375, 14.164], [0.434, 5.36, 6.916], [0.163, 8.031, 6.223], [10.191, 8.479, 9.381], [0.411, 9.39, 10.528], [7.791, 5.77, 17.586], [4.013, 8.587, 15.042], [0.928, 6.899, 7.129], [2.892, 5.455, 8.707], [7.207, 5.324, 6.192], [3.907, 8.911, 11.641], [10.652, 4.097, 13.581], [0.818, 7.878, 15.411], [9.38, 3.768, 14.509], [1.898, 10.282, 19.253], [1.835, 0.038, 21.423], [10.579, 8.143, 23.433], [7.005, 6.486, 19.764], [7.033, 7.696, 17.793], [3.582, 1.454, 21.906], [5.254, 8.837, 17.778], [6.777, 5.15, 14.929], [7.084, 0.085, 23.378], [4.668, 8.039, 10.548], [10.58, 6.703, 21.91], [7.501, 8.926, 13.283], [5.439, 1.106, 17.474], [8.804, 5.134, 19.313], [5.331, 7.818, 21.619], [7.099, 9.168, 19.396], [3.584, 7.716, 18.176], [3.597, 9.158, 19.659], [5.332, 9.291, 23.008], [8.843, 5.289, 21.424], [3.582, 0.085, 23.379], [8.828, 7.815, 21.622], [3.507, 2.587, 18.102], [7.036, 2.681, 16.177], [5.041, 6.212, 17.601], [7.078, 8.144, 23.436], [5.331, 2.569, 21.616], [7.083, 5.334, 23.378], [5.332, 4.04, 23.007], [1.764, 5.08, 19.29], [10.74, 9.151, 19.369], [10.584, 5.334, 23.383], [3.582, 5.336, 23.381], [3.582, 8.145, 23.434], [8.843, 0.038, 21.424], [1.834, 5.288, 21.424], [10.584, 0.083, 23.381], [10.655, 2.388, 18.257], [10.45, 6.399, 19.586], [8.832, 2.566, 21.621], [3.528, 3.978, 19.543], [10.725, 1.162, 19.808], [5.607, 0.908, 14.772], [1.831, 7.816, 21.623], [9.81, 5.964, 16.131], [8.343, 4.502, 15.999], [3.58, 6.705, 21.908], [7.079, 6.705, 21.91], [1.832, 9.29, 23.009], [10.555, 3.875, 19.61], [5.421, 3.556, 18.037], [3.666, 6.467, 19.798], [5.336, 0.042, 21.423], [10.584, 2.894, 23.431], [8.832, 9.289, 23.008], [7.08, 2.895, 23.432], [1.834, 2.566, 21.619], [1.834, 4.04, 23.008], [8.938, 10.047, 19.293], [3.584, 2.894, 23.433], [7.221, 3.88, 19.708], [5.39, 5.082, 19.365], [7.081, 1.456, 21.908], [1.979, 6.418, 17.819], [6.918, 1.15, 19.78], [8.835, 4.04, 23.008], [5.355, 10.235, 19.286], [8.881, 8.538, 17.769], [7.232, 2.436, 18.317], [10.583, 1.453, 21.907], [5.333, 5.29, 21.422], [1.829, 1.172, 17.701], [5.2, 6.242, 11.3], [3.672, 1.226, 19.624], [4.901, 5.03, 15.844], [1.976, 9.766, 15.394], [6.857, 7.913, 15.791], [7.422, 6.935, 13.937], [10.153, 4.472, 12.095], [1.784, 3.649, 17.763], [9.549, 9.073, 12.671], [8.909, 1.084, 17.99], [8.972, 3.568, 17.73], [1.076, 2.786, 13.55], [5.94, 9.345, 14.525], [0.283, 7.67, 17.631], [2.123, 9.029, 17.568], [4.434, 1.273, 13.046], [5.339, 6.968, 13.298], [3.039, 7.934, 12.704], [3.458, 5.999, 14.815]]}, "run_times": ["melt and quench of 2 cells with the learned potential PET-MAD, 64 runs (163 atoms): 2,152 to 5,158 s each on 4 vCPUs (AMD EPYC, Intel Xeon).", "r²SCAN relaxation, 127 runs (163 atoms): 127 to 1,056 s each on 16 vCPUs (AMD EPYC, Intel Xeon).", "HSE06 single point, 4 runs (163 atoms): 449 to 488 s each on 16 vCPUs (AMD EPYC)."]}